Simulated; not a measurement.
{"formula": "Sc4Ru2CuZn", "space_group": "R-3m", "property": "orbital make-up of the electronic states", "method": {"name": "r²SCAN, with Löwdin's projections of the states", "program": "our DFT code", "known_error": "In our tests on 61 crystals, our DFT code and VASP agreed within 0.05 eV on a centre and 1 point on a share nine times in ten, but another choice of orbitals often changes a share by 10 to 60% of itself, and typically moves a centre by 0.1 eV, or by 0.3 for an early metal's d and 0.7 for a metal's p."}, "notes": ["Our DFT code projects the states on free atoms' orbitals, made orthogonal by Löwdin's method, and our own script averages over energy, so counts and shares are approximate.", "A shell's centre is the mean energy of the middle 80% of its filled states, over all its element's atoms, and its marks are the means around their 10% and 90% points. Its count includes its share of the bonds, so a formally empty shell has one too.", "In our tests against measurement (in arXiv:1505.05245 and arXiv:2007.11150), r²SCAN put the d states of Zn and Cd 1.6 to 3.2 eV too high.", "Energies are from the Fermi level, and states are counted down to −12 eV, or −17 for Sc 3d and Zn 3d. A shell may have gaps between its marks, so its centre is a mean and needn't be a level. Weight in a distant band can pull a mark far out, and the centre too.", "Densities of states are of both spins, and are converged to about 5%, except beside narrow peaks and in dips. Those at the Fermi level are averaged over about 0.1 eV, so beside a steep edge they take in its tail.", "The rest of the states lies in shells that aren't named, such as most elements' outer s, or in no orbital, as between the atoms. Most metals' empty p shells aren't projected on, so their neighbours' counts and shares take in part of that weight.", "The d shell of Sc is wide enough to take in part of the neighbours' states, so its weight in the filled states and at the Fermi level can be too high."], "structure": {"cell": {"a": 4.568, "c": 22.398}, "sites": [["Sc", "6c", 0, 0, 0.1234], ["Sc", "6c", 0, 0, 0.3736], ["Ru", "6c", 0, 0, 0.2495], ["Cu", "3a", 0, 0, 0], ["Zn", "3b", 0, 0, 0.5]], "relaxed_in": "r²SCAN", "starting_structure": "a calculated one from the Alexandria database"}, "values": {"filled_shells": {"Sc 3d": {"electrons_per_atom": 1.9, "centre_eV": -1.98, "lower_mark_eV": -4.0, "upper_mark_eV": -0.3}, "Ru 4d": {"electrons_per_atom": 7.6, "centre_eV": -2.04, "lower_mark_eV": -3.2, "upper_mark_eV": -1.3}, "Cu 3d": {"electrons_per_atom": 9.7, "centre_eV": -3.46, "lower_mark_eV": -3.8, "upper_mark_eV": -2.5}, "Zn 3d": {"electrons_per_atom": 9.9, "centre_eV": -7.45, "lower_mark_eV": -7.5, "upper_mark_eV": -7.4}}, "states_at_the_fermi_level_per_eV_per_atom": 0.58, "mean_states_per_eV_per_atom_in_ranges_from_the_fermi_level": {"−1.5 to 0 eV": 0.54, "−0.3 to 0 eV": 0.61, "0 to 0.3 eV": 0.52, "0 to 1.5 eV": 0.58}, "shares_at_the_fermi_level_percent": {"Sc 3d": 50, "Ru 4d": 13, "Cu 3d": 3, "the rest": 34}, "states_at_the_fermi_level_per_eV_per_atom_of_its_element": {"Sc 3d": 0.57, "Ru 4d": 0.3, "Cu 3d": 0.13, "Zn 3d": 0.014}}, "ground_state": {"method": "r²SCAN", "program": "our DFT code", "energy_above_hull_meV_per_atom": 31, "magnetic_order": "none"}, "notes_on_the_results": {"notes": ["Within 1.5 eV of the Fermi level the density of states, per eV and atom and averaged over about 0.1 eV, is highest (0.94) at the upper end of that range. Within 1.5 eV of the Fermi level it is lowest (0.26) at −0.70 eV."]}, "run_times": {"this_property": ["Our DFT code, r²SCAN single point with density of states (8 atoms, 9×9×9 k-mesh, 17×17×17 k-mesh for the density of states): 29 s on 16 vCPUs (AMD EPYC)."]}}